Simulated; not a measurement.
{"formula": "TlMg2InCl6", "space_group": "C2/c", "property": "relaxed structure and formation energy", "method": {"name": "r²SCAN+rVV10", "program": "our DFT code"}, "notes": ["The values with spin–orbit coupling rest on a further run, with no atom moved. All the others leave it out. In our tests on six compounds, our DFT code and VASP differed by 0.01 eV per atom on average in the coupling's effect on the formation energy.", "The hull is built from a list of measured and predicted phases of these elements, in the same method. Most of those were relaxed by a learned potential and then loosely by DFT, which in a few left the potential's cell as it was.", "Without spin–orbit coupling, which lowers free atoms of Tl, Pb, Bi and Po, the cohesive energy is too high.", "A label such as Cl1 counts that element's sites, in the structure's order.", "The formation energy is relative to hcp Tl, hcp Mg, fcc In and Cl₂ molecules.", "Our list of phases has no other structure of this formula, so none was compared.", "Without spin–orbit coupling, the gap in r²SCAN+rVV10 of a halide of Tl or Pb is typically about 10% too narrow."], "caution": "Some of these results are doubtful; see the notes after them.", "values": {"formation_energy_eV_per_atom": -1.687, "energy_above_hull_meV_per_atom": 110, "cohesive_energy_eV_per_atom": 3.34, "band_gap_eV": 3.14, "gap_is_direct": false, "least_direct_gap_eV": 3.32, "density_g_per_cm3": 3.33, "volume_Å3_per_atom": 28.93, "magnetic_order": "none", "formation_energy_with_spin_orbit_eV_per_atom": -1.667, "band_gap_with_spin_orbit_eV": 3.12, "least_direct_gap_with_spin_orbit_eV": 3.3, "dimensions_of_bonding": 3, "is_polar": false, "nearest_neighbours_Å": {"Mg–Cl": 2.3, "In–Cl": 2.98, "Tl–Cl": 3.12}, "neighbours": {"Tl": "8 Cl at 3.12 to 3.44 Å", "Mg": "4 Cl at 2.30 to 2.41 Å [MgCl₄ tetrahedron, angles 101 to 123°]", "In": "6 Cl (2 at 2.98, 2 at 3.10 and 2 at 3.26 Å)", "Cl1": "1 Mg at 2.30 Å, 2 In at 3.10 and 3.26 Å and 1 Tl at 3.17 Å", "Cl2": "1 Mg at 2.32 Å, 1 In at 2.98 Å and 1 Tl at 3.12 Å", "Cl3": "2 Mg at 2.40 and 2.41 Å (132° apart) and 2 Tl at 3.42 and 3.44 Å"}, "shortest_distances_of_other_pairs_Å": {"In–In": 3.81}, "lowest_mixture_of_other_formulas": [{"formula": "MgInCl3", "space_group": "Pnma", "share_of_atoms": 0.5, "formation_energy_eV_per_atom": -1.744, "structure_is_by_analogy": true}, {"formula": "TlMgCl3", "space_group": "Pnma", "share_of_atoms": 0.5, "formation_energy_eV_per_atom": -1.85, "structure_is_from": "OQMD"}], "energy_above_that_mixture_meV_per_atom": 110}, "structure": {"cell": {"a": 14.623, "b": 11.239, "c": 7.271, "beta": 104.4}, "sites": [["Tl", "4e", 0, 0.1817, 0.25], ["Mg", "8f", 0.2018, 0.1101, 0.7558], ["In", "4e", 0, 0.5509, 0.25], ["Cl", "8f", 0.1394, 0.3603, 0.1187], ["Cl", "8f", 0.1318, 0.285, 0.6207], ["Cl", "8f", 0.1402, 0.0334, 0.0095]], "relaxed_in": "r²SCAN+rVV10", "before_relaxation": {"source": "a calculated one from the Alexandria database", "space_group": "C2/c", "cell": {"a": 14.332, "b": 13.014, "c": 7.351, "beta": 102.5}, "sites": [["Tl", "4e", 0, 0.194, 0.25], ["Mg", "8f", 0.2126, 0.0917, 0.7578], ["In", "4e", 0, 0.5962, 0.25], ["Cl", "8f", 0.1215, 0.3929, 0.1683], ["Cl", "8f", 0.1359, 0.2429, 0.6435], ["Cl", "8f", 0.1531, 0.0382, 0.0264]]}}, "notes_on_the_results": {"notes": ["DFT reaches this structure both by itself and after a learned potential has taken the relaxation's first steps. No distortion of lower symmetry was looked for, except any that an order of spins or orbitals brings, so the crystal may be unstable against one.", "The crystal's relaxation moved far from the starting structure.", "Through its 8 Cl, Tl shares edges with 2 Tl, 4 Mg and 3 In, and corners with 4 Mg. Through its 4 Cl, Mg shares edges with 2 Tl, and corners with 2 Tl, 2 Mg (Mg–Cl–Mg 132°) and 3 In. Through its 6 Cl, In shares edges with 3 Tl and 2 In, and corners with 6 Mg.", "No moments survive from a start with parallel spins.", "The band gap is indirect, from Γ to the zone-boundary point k = (1, 0, 0). The least direct gap lies at a point near k = (0, 0.76, 0). Here k is in the reciprocal axes of the conventional cell."], "on_the_method": {"known_error": "On compounds with a large volume per atom in our tests, it missed measured formation enthalpies by 0.06 eV per atom and volumes by 1.7% on average. Its competing phases and elements may have used any of our builds. Put on one zero, their energies agreed within 0.13 meV per atom in nine of ten, but about one magnetic run in fifty ended in another state."}}, "run_times": {"relaxation_and_ground_state": ["The learned potential PET-MAD, first guess at the structure, which DFT may not use (20 atoms): 10 s on 4 vCPUs (Intel Xeon).", "Our DFT code, r²SCAN+rVV10 single point, 2 runs (20 atoms, 18 k-points, spin-polarised): 8 to 13 s each on 16 vCPUs.", "Our DFT code, r²SCAN+rVV10 single point (20 atoms, 12 k-points): 21 s on 4 vCPUs (Intel Xeon).", "Our DFT code, r²SCAN+rVV10 relaxation, 5 runs (20 atoms): from 8 s (75 k-points, 2 steps) to 30 s (12 k-points, 9 steps) on 16 vCPUs, summing to 90 s.", "Our DFT code, r²SCAN+rVV10 single point with band energies, 2 runs (20 atoms, 18 k-points): 15 s (bands at 21 k-points) and 22 s (bands at 69 k-points) on 16 vCPUs (Intel Xeon).", "Our DFT code, r²SCAN+rVV10+SOC single point with band energies (20 atoms, 12 k-points, bands at 13 k-points): 24 s on 16 vCPUs (Intel Xeon).", "Together these used 48 vCPU-minutes."]}}